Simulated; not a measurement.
{"formula": "Ba2MgAu6Si", "space_group": "R-3m", "property": "Mössbauer parameters", "of": {"nucleus": "197Au"}, "method": {"name": "r²SCAN", "program": "dft", "known_error": "Those of linear gold(I) were 11 to 38% too small, and those of square-planar gold(III) up to 1.9 mm/s off, most of all where the measured one is near zero."}, "notes": ["Spin–orbit coupling is left out, which can move the gradients at and beside Au. In our tests it moved some heavy elements' by next to nothing, and Bi's in Bi₂Se₃ by over half.", "The line was fitted to shifts from −1.47 to +2.45 mm/s, so one outside that range may be further off."], "structure": {"cell": {"a": 6.786, "c": 18.403}, "sites": [["Ba", "6c", 0, 0, 0.2861], ["Mg", "3a", 0, 0, 0], ["Au", "18h", 0.1405, 0.8595, 0.1141], ["Si", "3b", 0, 0, 0.5]], "relaxed_in": "r²SCAN", "starting_structure": "a calculated one from the Alexandria database"}, "values": {"sites": {"Au": {"isomer_shift_mm_per_s": null, "quadrupole_splitting_mm_per_s": -2.26, "Vzz_1e21_V_per_m2": -20.8, "asymmetry": 0.4, "Vzz_axis": "towards a neighbouring Si"}}}, "ground_state": {"method": "r²SCAN", "program": "dft", "energy_above_hull_meV_per_atom": 85, "magnetic_order": "none"}, "notes_on_the_results": {"notes": ["The parameters are for atoms at rest. Velocities are for the γ ray of 77.3 keV. The splitting has the sign of eQVzz, for the ground level's tabulated quadrupole moment Q of +547 mb (Stone, IAEA, INDC(NDS)-0833, 2021).", "At Au the isomer shift comes out as +4.61 mm/s.", "By Löwdin's projections in the DFT code, Au's d orbitals hold 9.71 electrons, and dxy + dx²−y² − (dxz + dyz)/2 − dz² is +0.09, with z along the axis of Vzz. These counts move charge from anions to cations, so they compare only between sites with like neighbours, and to about 0.03 electron. A positive imbalance makes Vzz more positive, but uneven p orbitals, which aren't counted, often outweigh it.", "The isomer shift is against a source in Pt, from the density at the nucleus by a straight line that is fitted to the measured shifts of 12 sites. It misses those by nearly a fifth of their range, so the shift isn't given as a value."]}, "run_times": {"this_property": ["r²SCAN single point with electric field gradients (10 atoms, 12×12×12 k-mesh): 2.7 min on 4 vCPUs (Intel Xeon).", "r²SCAN single point with electric field gradients on a coarser k-mesh as a check (10 atoms, 800 k-points): 99 s on 4 vCPUs (Intel Xeon).", "r²SCAN single point (10 atoms, 432 k-points): 44 s on 4 vCPUs (Intel Xeon).", "Together these used 20 vCPU-minutes."]}}